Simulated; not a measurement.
{"formula": "Sr5Ga3", "space_group": "I4/mcm", "property": "magnetic moments under pressure", "method": {"name": "r²SCAN, from cells of slightly less and more volume with the shape and atoms relaxed, at 0 K", "program": "dft", "known_error": "In our tests of r²SCAN on three strongly magnetic metals, the net moment's fall with pressure was within 12% of the measured one in two of them, but three times too small in YFe₂, and in 29 crystals whose d ln m/d ln V was 1 or more, another meta-GGA found no magnetic order in half, and typically differed by a factor of two in the rest."}, "caution": "The crystal's structure or ground state is in some doubt; see the notes after the results.", "values": {"log_moment_slope_with_log_volume": 0.19, "hydrostatic_bulk_modulus_GPa": 25.5}, "structure": {"cell": {"a": 8.34, "c": 16.287}, "sites": [["Sr", "4c", 0, 0, 0], ["Sr", "16l", 0.1795, 0.6795, 0.1441], ["Ga", "4a", 0, 0, 0.25], ["Ga", "8h", 0.3967, 0.8967, 0]], "relaxed_in": "r²SCAN", "starting_structure": "a calculated one, made by putting other elements into a structure from the Materials Project or the Crystallography Open Database and relaxing it with the learned potential PET-OMat"}, "ground_state": {"method": "r²SCAN", "program": "dft", "energy_above_hull_meV_per_atom": 12, "magnetic_order": "ferromagnetic"}, "notes_on_the_results": {"notes": ["With 2% less and more volume (steps of 0.02 in ln V), and the shape and atoms relaxed, in the same magnetic order, the pressure changes by +0.53 and −0.49 GPa, which is a bulk modulus of 25.5 GPa. Each 1% of volume changes a by 0.32% and c by 0.37%.", "The integral of the spin density's size, which is 0.18 μB per atom, changes by −0.39% when squeezed and by +0.35% when stretched, so d ln m/d ln V is 0.19. The net moment changes by +0.013 and −0.013 μB per formula unit.", "The remaining notes are on the crystal's structure and ground state.", "DFT often gives a metal weak moments that the real one lacks, so this one's may not be real."]}, "run_times": {"this_property": ["r²SCAN relaxation in a fixed cell, 5 runs (16 atoms, 144 k-points, spin-polarised): from 21 s (1 step) to 48 s (3 steps) on 16 vCPUs, summing to 3.0 min."]}}